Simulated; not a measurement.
{"formula": "V5Fe4P4", "space_group": "I4/m", "property": "magnetic moments under pressure", "method": {"name": "r²SCAN, from cells of slightly less and more volume with the shape and atoms relaxed, at 0 K", "program": "dft", "known_error": "In our tests of r²SCAN on three strongly magnetic metals, the net moment's fall with pressure was within 12% of the measured one in two of them, but three times too small in YFe₂, and in 29 crystals whose d ln m/d ln V was 1 or more, another meta-GGA found no magnetic order in half, and typically differed by a factor of two in the rest."}, "notes": ["The remaining notes are on the crystal's structure and ground state.", "r²SCAN puts the magnetic metals Cr, Fe and Co too low in energy beside many of their compounds, so one that has been made can seem unstable, most of all where that element is among its competing phases.", "r²SCAN can give a metal moments that are too large, or that the real one lacks, and can choose the wrong order."], "structure": {"cell": {"a": 9.808, "c": 3.289}, "sites": [["V", "2a", 0, 0, 0], ["V", "8h", 0.3068, 0.3787, 0], ["Fe", "8h", 0.1026, 0.5912, 0], ["P", "8h", 0.0636, 0.2411, 0]], "relaxed_in": "r²SCAN", "starting_structure": "a guess, made by putting other elements into a known structure and scaling its cell"}, "values": {"log_moment_slope_with_log_volume": 1.53, "hydrostatic_bulk_modulus_GPa": 190}, "ground_state": {"method": "r²SCAN", "program": "dft", "energy_above_hull_meV_per_atom": 51, "magnetic_order": "ferrimagnetic"}, "notes_on_the_results": {"notes": ["With 2% less and more volume (steps of 0.02 in ln V), and the shape and atoms relaxed, in the same magnetic order, the pressure changes by +3.98 and −3.63 GPa, which is a bulk modulus of 190 GPa. Each 1% of volume changes a by 0.37% and c by 0.26%.", "The integral of the spin density's size, which is 1.13 μB per atom, changes by −3.10% when squeezed and by +3.02% when stretched, so d ln m/d ln V is 1.53. The net moment changes by −0.152 and +0.119 μB per formula unit."]}, "run_times": {"this_property": ["r²SCAN relaxation in a fixed cell, 7 runs (13 atoms, 625 k-points, spin-polarised): from 25 s (2 steps) to 70 s (4 steps) on 16 vCPUs (Intel Xeon), summing to 4.8 min."]}}